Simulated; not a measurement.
{"formula": "Li2TlSbBr6", "space_group": "R-3", "property": "refractive index and optical absorption", "method": {"name": "r²SCAN with spin–orbit coupling, by independent particles, with the shift that would give HSE06's gap without the coupling, and without excitons, local fields or phonons", "program": "dft", "known_error": "In our tests it missed 15 measured gaps of compounds of Tl, Pb or Bi by 0.4 eV on average, mostly too low, and eight refractive indices were 4% too high."}, "notes": ["Each transition is smeared by 0.1 eV, which limits how well an onset is placed.", "In our tests on five halides of Tl or Pb, HSE06's gap with the coupling was 0.4 to 1.0 eV narrower than the measured one.", "The remaining notes are on the crystal's structure and ground state.", "Without spin–orbit coupling, the gap in r²SCAN+rVV10 of a halide of Tl or Pb is typically about 10% too narrow.", "With spin–orbit coupling a gap in r²SCAN+rVV10 is usually too narrow, so it needn't be nearer the real one than the gap without."], "values": {"refractive_index_at_long_wavelengths": 2.13, "electronic_permittivity": 4.52, "refractive_index_at_589_nm": 2.29, "refractive_index_at_589_nm_by_polarisation": {"across c": 2.28, "along c": 2.32}, "birefringence_at_long_wavelengths": 0.029, "birefringence_at_589_nm": 0.037, "abbe_number": null, "onset_of_direct_absorption_at_1_per_μm_eV": 2.64, "onset_above_band_gap_eV": 0.06, "onset_of_direct_absorption_at_10_per_μm_eV": 3.18, "direct_absorption_at_589_nm_per_μm": 0, "efficiency_of_an_ideal_solar_cell_0.5_μm_thick_by_direct_absorption_percent": 9.6}, "structure": {"cell": {"a": 6.871, "c": 23.375}, "sites": [["Li", "6c", 0, 0, 0.1687], ["Tl", "3a", 0, 0, 0], ["Sb", "3b", 0, 0, 0.5], ["Br", "18f", 0.0056, 0.3421, 0.4332]], "relaxed_in": "r²SCAN+rVV10", "starting_structure": "a calculated one from the Alexandria database"}, "ground_state": {"method": "r²SCAN+rVV10", "program": "dft", "energy_above_hull_meV_per_atom": 35, "magnetic_order": "none"}, "notes_on_the_results": {"notes": ["Every transition is moved up by 0.34 eV, which without the coupling would make the least direct gap 3.00 eV, as in HSE06. The coupling narrows r²SCAN's least direct gap by 0.42 eV, to 2.24 eV, which the shift makes 2.58 eV. The band gap is taken as 2.58 eV too, since the change in r²SCAN's would leave the one in HSE06 at 2.60 eV, above that direct gap.", "The polarisations' onsets lie close together: their spread, from where one reaches 1 per μm to where all do, is 0.02 eV.", "Up to 10 eV, the mean ε₂, smoothed by 0.1 eV, has peaks of 4.6 at 4.0 eV, 5.9 at 5.1 eV, 2.8 at 6.9 eV and 4.9 at 9.5 eV.", "The mean index rises by 0.1959 from 656 to 486 nm, for an Abbe number of 6.6, which doesn't count, since the crystal absorbs at or near those wavelengths.", "Sunlight (AM1.5G) offers 5.3 mA/cm² above the band gap of 2.58 eV, of which a film 500 nm thick on a mirror, with no reflection at its front, absorbs 4.6. With only the radiative loss of a perfect absorber with that gap, a film's efficiency would be 9.6%.", "Without the coupling, by the same functional and shift, absorption would reach 1 per μm at 3.03 eV, which is 0.08 eV above its band gap of 2.95 eV; the index at 589 nm would be 2.25; the Abbe number would be 9.1; a film's efficiency would be 4.2%."]}, "run_times": {"this_property": ["r²SCAN single point, 2 runs (10 atoms): 8 s (32 k-points) and 16 s (196 k-points) on 4 vCPUs (Intel Xeon).", "r²SCAN single point with band energies, 2 runs (10 atoms, 32 k-points): 11 s (bands at 25 k-points) and 22 s (bands at 51 k-points) on 4 vCPUs (Intel Xeon).", "HSE06 single point (10 atoms, 32 k-points): 13 s on 16 vCPUs (Intel Xeon).", "r²SCAN+SOC single point with band energies (10 atoms, 32 k-points, with a search for the band edges over many further k-points): 10 s on 16 vCPUs (Intel Xeon).", "r²SCAN+SOC single point with independent-particle optics (10 atoms, 81 k-points, 2,187-point k-mesh for the optics, 188 bands): 10 min on 16 vCPUs (Intel Xeon).", "r²SCAN single point with independent-particle optics (10 atoms, 81 k-points, 2,187-point k-mesh for the optics, 94 bands): 68 s on 16 vCPUs (Intel Xeon).", "r²SCAN single point with independent-particle optics (10 atoms, 4×4×4 k-mesh, 94 bands, k·p interpolation between the k-points): 46 s on 4 vCPUs (Intel Xeon).", "Together these used 3.3 vCPU-hours."]}}